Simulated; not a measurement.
{"formula": "Sr6ScGa(BO3)6", "space_group": "R-3", "property": "phonon spectrum", "method": {"name": "harmonic phonons by finite displacements in r²SCAN", "program": "The DFT code for the forces and phonopy 4.13 for the interpolation, with our own scripts for the force constants and sums", "known_error": "In our tests of r²SCAN on insulators without moments, the highest optical frequency at Γ, without any longitudinal shift, was typically 1.3% from the measured one (91 crystals) and the entropy at 298 K 1.2% (62), with nine in ten within about 6 and 4%, but one soft polar mode was 30% too low."}, "notes": ["The force constants are from frozen waves at 4 distinct wavevectors, on a superlattice that is at least 15 Å across.", "The LO–TO splitting is from Born charges and ε∞ found by perturbation theory with r²SCAN.", "The optical frequencies at Γ are without the shift of the longitudinal modes.", "The sums over the modes are given whether or not the crystal survives to each temperature, and leave out anharmonicity and thermal expansion.", "An instability between the calculated wavevectors could be missed, as could a weak one to a uniform strain.", "The Debye temperature is that of a Debye spectrum with the same mean frequency, and can lie far from the usual one, which rests on the sound waves.", "The dispersion's lines are in the reciprocal axes of the conventional cell, and run from Γ up to the wave that doubles the primitive cell. A point with * is interpolated, which is least sure for the lowest branches, and can make a real mode imaginary. At ζ = 0 the longitudinal modes have their shift for that direction. Only the lowest and the highest modes are listed, and … stands for the rest.", "Wavevectors q are in the reciprocal axes of the conventional cell. After ≡ comes the shortest equivalent one.", "The remaining notes are on the crystal's structure and ground state.", "The gap in r²SCAN is typically 20 to 30% too narrow, by our tests."], "structure": {"cell": {"a": 12.069, "c": 9.051}, "sites": [["Sr", "18f", 0.0404, 0.4721, 0.3053], ["Sc", "3a", 0, 0, 0], ["Ga", "3b", 0, 0, 0.5], ["B", "18f", 0.0559, 0.1883, 0.2367], ["O", "18f", 0.0091, 0.264, 0.188], ["O", "18f", 0.0292, 0.8766, 0.1428], ["O", "18f", 0.0463, 0.157, 0.3853]], "relaxed_in": "r²SCAN", "starting_structure": "a calculated one from the Materials Cloud three-dimensional crystals database, as copied in the data set Massive Atomic Diversity"}, "values": {"has_imaginary_modes": false, "highest_frequency_cm-1": 1361, "optical_frequencies_at_gamma_cm-1": [103, 108, 108, 108, 111, 111, 122, 132, 132, 137, 137, 141, 155, 158, 162, 168, 168, 173, 173, 190, 197, 197, 207, 207, 211, 221, 221, 223, 223, 232, 238, 238, 242, 244, 244, 250, 250, 250, 266, 266, 275, 296, 304, 304, 308, 309, 309, 335, 335, 342, 342, 349, 355, 356, 356, 385, 446, 580, 580, 583, 583, 585, 594, 605, 609, 609, 612, 621, 621, 744, 744, 749, 759, 759, 765, 926, 930, 930, 937, 937, 945, 1197, 1197, 1208, 1232, 1232, 1284, 1284, 1290, 1290, 1296, 1303, 1321], "highest_longitudinal_frequency_at_gamma_cm-1": 1347, "frequencies_at_zone_boundary_cm-1": {"q = (1/2, 0, 1/2)": [68, 78, 83, 89, 101, 105, 107, 119, 119, 124, 126, 127, 136, 141, 143, 146, 152, 155, 161, 167, 169, 181, 185, 192, 197, 198, 205, 211, 213, 219, 221, 226, 232, 234, 237, 245, 250, 252, 255, 256, 260, 266, 272, 275, 291, 309, 316, 316, 324, 333, 337, 340, 341, 345, 347, 354, 357, 365, 414, 445, 577, 578, 582, 583, 591, 592, 604, 605, 614, 620, 621, 622, 744, 748, 756, 760, 763, 764, 926, 928, 930, 938, 940, 943, 1203, 1211, 1225, 1226, 1262, 1266, 1272, 1289, 1294, 1310, 1324, 1353], "q = (0, 1/2, 1) ≡ (1/2, 1/2, 0)": [77, 83, 87, 90, 100, 104, 107, 111, 115, 119, 121, 128, 138, 140, 147, 148, 148, 150, 164, 170, 176, 181, 186, 191, 192, 192, 202, 207, 211, 216, 223, 223, 239, 241, 244, 245, 248, 250, 256, 260, 264, 269, 272, 293, 296, 298, 308, 310, 318, 319, 330, 333, 341, 347, 350, 353, 365, 382, 402, 444, 575, 582, 582, 585, 595, 597, 603, 609, 610, 613, 620, 621, 743, 746, 755, 760, 763, 773, 928, 928, 930, 938, 940, 944, 1199, 1201, 1209, 1230, 1232, 1269, 1280, 1286, 1301, 1318, 1322, 1354], "q = (0, 0, 3/2) ≡ (0, 1, 1/2)": [78, 78, 90, 99, 99, 100, 108, 111, 111, 114, 114, 139, 141, 141, 146, 146, 149, 161, 174, 174, 175, 175, 178, 184, 194, 197, 197, 214, 214, 216, 216, 233, 233, 234, 234, 247, 247, 248, 248, 252, 267, 284, 284, 291, 292, 295, 295, 318, 318, 324, 324, 341, 343, 357, 357, 363, 363, 368, 383, 449, 578, 578, 585, 585, 597, 598, 604, 604, 610, 616, 616, 624, 745, 745, 751, 765, 767, 767, 926, 926, 928, 940, 942, 942, 1206, 1206, 1225, 1225, 1242, 1243, 1280, 1280, 1310, 1321, 1321, 1349]}, "dispersion_cm-1": {"(ζ, 0, 0)": {"ζ = 0": [0, 0, 0, 103, 108, 108, 108, 111, 113, 122, 132, 136, 137, 137, 141, 155, 158, 162, 168, "…", 1290, 1296, 1303, 1321, 1345], "ζ = 3/4*": [71, 82, 96, 98, 102, 103, 108, 111, 113, 116, 119, 125, 135, 140, 144, "…", 1282, 1308, 1311, 1323, 1354], "ζ = 3/2": [77, 83, 87, 90, 100, 104, 107, 111, 115, 119, 121, 128, 138, 140, 147, "…", 1286, 1301, 1318, 1322, 1354]}, "(ζ, ζ, 0)": {"ζ = 0": [0, 0, 0, 103, 108, 108, 108, 111, 113, 122, 132, 136, 137, 137, 141, 155, 158, 162, 168, "…", 1290, 1296, 1303, 1321, 1345], "ζ = 1/3*": [58, 61, 94, 96, 104, 105, 106, 110, 113, 120, 122, 126, 136, 139, 144, "…", 1286, 1301, 1311, 1328, 1349], "ζ = 1/2": [77, 83, 87, 90, 100, 104, 107, 111, 115, 119, 121, 128, 138, 140, 147, "…", 1286, 1301, 1318, 1322, 1354]}, "(0, 0, ζ)": {"ζ = 0": [0, 0, 0, 103, 108, 108, 111, 111, 111, 122, 132, 132, 137, 137, 154, 155, 160, 162, 168, 168, 173, 173, 190, "…", 1290, 1290, 1292, 1296, 1321, 1347], "ζ = 3/4*": [85, 85, 93, 93, 95, 105, 108, 108, 110, 121, 121, 127, 140, 140, 143, 149, 149, 151, 168, 173, 173, 177, "…", 1275, 1275, 1285, 1311, 1311, 1311, 1360], "ζ = 3/2": [78, 78, 90, 99, 99, 100, 108, 111, 111, 114, 114, 139, 141, 141, 146, 146, 149, 161, 174, 174, 175, 175, 178, "…", 1243, 1280, 1280, 1310, 1321, 1321, 1349]}}, "density_of_states": {"bin_width_cm-1": 100, "percent_of_modes": [5, 22, 21, 14, 2, 6, 6, 6, 0, 6, 0, 0, 8, 4]}, "mean_frequency_cm-1": 479, "mean_frequency_by_element_cm-1": {"Sr": 140, "Sc": 274, "Ga": 236, "B": 899, "O": 477}, "debye_temperature_of_the_mean_frequency_K": 919, "widest_gap_cm-1": 252, "branch_groups": [{"branches": 60, "range_cm-1": [0, 449], "kinetic_energy_percent": {"O": 54, "Sr": 30}}, {"branches": 12, "range_cm-1": [575, 626], "kinetic_energy_percent": {"O": 90}}, {"branches": 6, "range_cm-1": [743, 773], "kinetic_energy_percent": {"B": 76, "O": 24}}, {"branches": 3, "range_cm-1": [926, 930], "kinetic_energy_percent": {"O": 99}}, {"branches": 3, "range_cm-1": [937, 945], "kinetic_energy_percent": {"O": 99}}, {"branches": 11, "range_cm-1": [1197, 1329], "kinetic_energy_percent": {"B": 74, "O": 26}}, {"branches": 1, "range_cm-1": [1344, 1361], "kinetic_energy_percent": {"B": 70, "O": 30}}], "zero_point_energy_meV_per_atom": 89.1, "vibrational_free_energy_meV_per_atom": {"50 K": 89, "100 K": 88, "200 K": 79, "298 K": 64, "600 K": -14, "1000 K": -170}, "vibrational_entropy_J_per_K_mol_atoms": {"50 K": 1.0, "100 K": 4.4, "200 K": 11.7, "298 K": 17.8, "600 K": 31.3, "1000 K": 42.9}, "isochoric_heat_capacity_J_per_K_mol_atoms": {"50 K": 2.6, "100 K": 7.6, "200 K": 13.5, "298 K": 16.8, "600 K": 21.6, "1000 K": 23.5}, "isochoric_specific_heat_at_298_K_J_per_g_K": 0.541, "mean_on_site_force_constant_N_per_m": {"Sr": 121, "Sc": 238, "Ga": 281, "B": 616, "O": 305}, "rms_displacement_along_one_axis_at_298_K_Å": {"Sr": 0.081, "Sc": 0.069, "Ga": 0.067, "B": 0.074, "O": 0.087}, "rms_displacement_along_one_axis_at_0_K_Å": {"Sr": 0.04, "Sc": 0.041, "Ga": 0.036, "B": 0.052, "O": 0.058}, "rms_displacement_by_axis_at_298_K_Å": {"Sr": {"c": 0.08, "perpendicular to c": 0.081}, "Sc": {"c": 0.065, "perpendicular to c": 0.07}, "Ga": {"c": 0.064, "perpendicular to c": 0.068}, "B": {"c": 0.071, "perpendicular to c": 0.076}, "O": {"c": 0.081, "perpendicular to c": 0.089}}}, "ground_state": {"method": "r²SCAN", "program": "dft", "energy_above_hull_meV_per_atom": 0, "magnetic_order": "none"}, "notes_on_the_results": {"notes": ["The zone's boundary is listed only where a wave doubles the cell. The softest mode there has 67% of its kinetic energy on Sr, 20% on O and 10% on Ga. Sr moves furthest."]}, "run_times": {"this_property": ["r²SCAN single point (32 atoms, 32 k-points): 23 s on 4 vCPUs (AMD EPYC).", "r²SCAN single point, 149 runs: from 9 s (32 atoms, 32 k-points) to 57 s (64 atoms, 16 k-points) on 16 vCPUs (AMD EPYC), summing to 66 min.", "r²SCAN DFPT permittivity and Born charges with their ground state (32 atoms, 3×3×3 k-mesh, further k-points of its own for the field's response): 15 s on 16 vCPUs (AMD EPYC).", "phonopy, phonon spectrum and thermal properties from given force constants (32 atoms): 15 s on 4 vCPUs (Intel Xeon).", "phonopy, phonon density of states from given force constants (32 atoms): 3 s on 4 vCPUs (Intel Xeon).", "phonopy, phonon dispersion from given force constants (32 atoms): 2 s on 4 vCPUs (Intel Xeon).", "Together these used 18 vCPU-hours."]}}